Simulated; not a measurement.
{"formula": "Ba4Ta2O9", "space_group": "C2/c", "property": "Bader charges", "method": {"name": "r²SCAN, with Bader's analysis of the density", "program": "our DFT code", "known_error": "In our tests on over 100 crystals, our DFT code's and VASP's mean charges of an element differed by 0.01 e in the median, and by about 0.3 e at most, in perchlorates, where our DFT code's match a calculation with all the electrons."}, "notes": ["Sites are numbered by element in the order of the structure's list, and are given only where an element's atoms differ by 0.05 e or more.", "A Bader charge is not an oxidation state: in a salt it's usually smaller, and in an alloy it also counts how the atoms share the space.", "Our own script averages the atoms' charges, and gives any maximum of the density on a bond between two like atoms of a non-metal or metalloid to those atoms.", "The values leave out spin–orbit coupling.", "The remaining notes are on the crystal's structure and ground state.", "In a wide-gap oxide of Ti, V, Nb, Ta, Mo or W, the gap in r²SCAN is typically 0 to 15% below the measured edge of absorption, by our tests."], "caution": "The crystal's structure or ground state is in some doubt; see the notes after the results.", "values": {"mean_charges_e": {"Ba": 1.58, "Ta": 2.93, "O": -1.35}, "charges_of_unlike_sites_e": {"O1": -1.4, "O2": -1.34, "O3": -1.32, "O4": -1.33, "O5": -1.4}, "mean_basin_volumes_Å3": {"Ba": 24.1, "Ta": 9.3, "O": 14.9}}, "structure": {"cell": {"a": 10.234, "b": 6.029, "c": 16.172, "beta": 90.5}, "sites": [["Ba", "4a", 0, 0, 0], ["Ba", "4e", 0, 0.0138, 0.25], ["Ba", "8f", 0.165, 0.4863, 0.6138], ["Ta", "8f", 0.1683, 0.4869, 0.831], ["O", "4e", 0, 0.4771, 0.25], ["O", "8f", 0.0696, 0.2538, 0.8806], ["O", "8f", 0.1138, 0.2891, 0.4042], ["O", "8f", 0.173, 0.0784, 0.1131], ["O", "8f", 0.2409, 0.2211, 0.7435]], "relaxed_in": "r²SCAN", "starting_structure": "a calculated one from the Alexandria database"}, "ground_state": {"method": "r²SCAN", "program": "our DFT code", "energy_above_hull_meV_per_atom": 20, "magnetic_order": "none"}, "notes_on_the_results": {"notes": ["The remaining notes are on the crystal's structure and ground state.", "The crystal lies 20 meV per atom above another structure of this formula, one from the Materials Project in space group P6_3/m."]}, "run_times": {"this_property": ["Our DFT code, r²SCAN single point with Bader charges (30 atoms, 98 k-points): 22 s on 16 vCPUs (AMD EPYC)."]}}